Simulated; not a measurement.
{"formula": "V5Zn", "space_group": "Cmmm", "property": "orbital make-up of the electronic states", "method": {"name": "r²SCAN, with Löwdin's projections of the states", "program": "our DFT code", "known_error": "In our tests on 61 crystals, our DFT code and VASP agreed within 0.05 eV on a centre and 1 point on a share nine times in ten, but another choice of orbitals often changes a share by 10 to 60% of itself, and typically moves a centre by 0.1 eV, or by 0.3 for an early metal's d and 0.7 for a metal's p."}, "notes": ["Our DFT code projects the states on free atoms' orbitals, made orthogonal by Löwdin's method, and our own script averages over energy, so counts and shares are approximate.", "A shell's centre is the mean energy of the middle 80% of its filled states, over all its element's atoms, and its marks are the means around their 10% and 90% points. Its count includes its share of the bonds, so a formally empty shell has one too.", "In our tests against measurement (in arXiv:1505.05245 and arXiv:2007.11150), r²SCAN put the d states of Zn and Cd 1.6 to 3.2 eV too high.", "Energies are from the Fermi level, and states are counted down to −17 eV. A shell may have gaps between its marks, so its centre is a mean and needn't be a level. Weight in a distant band can pull a mark far out, and the centre too.", "Densities of states are of both spins, and are converged to about 5%, except beside narrow peaks and in dips. Those at the Fermi level are averaged over about 0.1 eV, so beside a steep edge they take in its tail.", "The rest of the states lies in shells that aren't named, such as most elements' outer s, or in no orbital, as between the atoms. Most metals' empty p shells aren't projected on, so their neighbours' counts and shares take in part of that weight.", "The remaining notes are on the crystal's structure and ground state.", "r²SCAN's large moments on V made several metals' volumes over 5% too large in our tests."], "caution": "The crystal's structure or ground state is in some doubt; see the notes after the results.", "values": {"filled_shells": {"V 3d": {"electrons_per_atom": 4.0, "centre_eV": -1.6, "lower_mark_eV": -3.1, "upper_mark_eV": -0.4}, "Zn 3d": {"electrons_per_atom": 9.9, "centre_eV": -7.15, "lower_mark_eV": -7.3, "upper_mark_eV": -7.0}}, "states_at_the_fermi_level_per_eV_per_atom": 0.8, "mean_states_per_eV_per_atom_in_ranges_from_the_fermi_level": {"−1.5 to 0 eV": 1.29, "−0.3 to 0 eV": 0.75, "0 to 0.3 eV": 0.85, "0 to 1.5 eV": 0.92}, "shares_at_the_fermi_level_percent": {"V 3d": 85, "the rest": 14}, "states_at_the_fermi_level_per_eV_per_atom_of_its_element": {"V 3d": 0.82, "Zn 3d": 0.021}}, "structure": {"cell": {"a": 4.284, "b": 12.432, "c": 3.088}, "sites": [["V", "2a", 0, 0, 0], ["V", "4i", 0, 0.3249, 0], ["V", "4j", 0, 0.1629, 0.5], ["Zn", "2c", 0.5, 0, 0.5]], "relaxed_in": "r²SCAN", "starting_structure": "a calculated one from the Alexandria database"}, "ground_state": {"method": "r²SCAN", "program": "our DFT code", "energy_above_hull_meV_per_atom": 10, "magnetic_order": "antiferromagnetic"}, "notes_on_the_results": {"notes": ["Within 1.5 eV of the Fermi level the density of states, per eV and atom and averaged over about 0.1 eV, is highest (1.83) at −1.15 eV. It stays above half of that from −2.03 to −0.33 eV, which reaches beyond those 1.5 eV. Within 1.5 eV of the Fermi level it is lowest (0.74) at −0.15 eV.", "The remaining notes are on the crystal's structure and ground state.", "Only some starts reach its moments, and DFT often gives such a metal moments that the real one lacks, so this one's may not be real."]}, "run_times": {"this_property": ["Our DFT code, r²SCAN single point with density of states (12 atoms, 9×9×9 k-mesh, 16×16×16 k-mesh for the density of states, spin-polarised): 87 s on 16 vCPUs (AMD EPYC)."]}}